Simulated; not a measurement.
{"formula": "Cu2CdSiTeS3", "space_group": "Cm", "property": "Seebeck coefficient against doping and temperature", "of": {"carriers": "holes"}, "method": {"name": "Boltzmann equation at a constant relaxation time, on r²SCAN's bands with spin–orbit coupling", "program": "The DFT code and BoltzTraP2 26.3.1", "known_error": "In our only tests with gaps over 1 eV in r²SCAN, on three oxides and TiCoSb, whose gaps reach 2.2 eV, it fell short of all 14 measured coefficients, typically by a third."}, "notes": ["BoltzTraP2 interpolated the bands from 573 k-points that symmetry leaves distinct, and misses further points near the edges by about 1 meV.", "Each mass is that of one parabolic band with as many holes and the same conductivity or Seebeck coefficient. Those are of the holes alone, and count the undoped crystal's own among them.", "The values without an axis are for grains of all orientations side by side. In so low a symmetry the axes are the conductivity's principal ones, which are found anew at each doping and temperature.", "While one sign of carrier conducts, the coefficient depends on how the relaxation time changes with energy, and not on its length. The second set of values has scattering in proportion to the density of states, which in doped crystals missed measurements by more, nearly always falling short, and sometimes had the wrong sign.", "Doping only moves the Fermi level in the static crystal's bands, which is crude at 10²¹ per cm³. Phonon drag and polarons are left out, and whether the crystal can be so doped or so heated isn't calculated.", "The remaining notes are on the crystal's structure and ground state.", "r²SCAN puts Cu's and Ag's filled d levels too high, so such a compound's gap is typically 0.6 to 1.1 eV too narrow, and can close."], "caution": "Some of these results are doubtful; see the notes after them.", "values": {"net_doping_per_cm3": [1e+18, 1e+19, 1e+20, 1e+21], "seebeck_coefficient_microvolt_per_K": {"300 K": [611, 414, 224, 77], "600 K": [706, 508, 312, 136], "900 K": [623, 558, 363, 175]}, "seebeck_coefficient_with_scattering_by_density_of_states_microvolt_per_K": {"300 K": [540, 344, 163, 39], "600 K": [639, 444, 250, 83], "900 K": [-417, 446, 302, 121]}, "seebeck_coefficient_by_axis_microvolt_per_K": {"best conducting": {"300 K": [613, 415, 225, 74], "600 K": [703, 505, 309, 130], "900 K": [665, 551, 354, 164]}, "second": {"300 K": [597, 399, 208, 74], "600 K": [696, 498, 303, 135], "900 K": [573, 558, 363, 182]}, "third": {"300 K": [642, 445, 255, 98], "600 K": [744, 546, 350, 170], "900 K": [506, 600, 406, 217]}}, "conductivity_over_relaxation_time_1e18_per_ohm_m_s": {"300 K": [0.03, 0.3, 2.9, 24], "600 K": [0.025, 0.25, 2.5, 22], "900 K": [0.024, 0.21, 2.1, 19]}, "conductivity_over_relaxation_time_by_axis_1e18_per_ohm_m_s": {"best conducting": {"300 K": [0.062, 0.62, 6.1, 50], "600 K": [0.052, 0.52, 5.1, 44], "900 K": [0.046, 0.43, 4.2, 37]}, "second": {"300 K": [0.021, 0.21, 2.0, 14], "600 K": [0.016, 0.16, 1.5, 12], "900 K": [0.015, 0.13, 1.3, 11]}, "third": {"300 K": [0.0069, 0.07, 0.71, 7.9], "600 K": [0.0077, 0.077, 0.78, 8.1], "900 K": [0.0099, 0.079, 0.79, 8.0]}}, "undoped_seebeck_coefficient_microvolt_per_K": {"600 K": -521, "900 K": -363}, "undoped_seebeck_coefficient_with_scattering_by_density_of_states_microvolt_per_K": {"600 K": -828, "900 K": -540}, "undoped_seebeck_coefficient_by_axis_microvolt_per_K": {"best conducting": {"600 K": -306, "900 K": -246}, "second": {"600 K": -672, "900 K": -470}, "third": {"600 K": -709, "900 K": -448}}, "undoped_conductivity_over_relaxation_time_1e18_per_ohm_m_s": {"600 K": 0.00035, "900 K": 0.017}, "undoped_conductivity_over_relaxation_time_by_axis_1e18_per_ohm_m_s": {"best conducting": {"600 K": 0.00046, "900 K": 0.024}, "second": {"600 K": 0.00032, "900 K": 0.015}, "third": {"600 K": 0.00028, "900 K": 0.013}}, "undoped_carriers_of_each_sign_per_cm3": {"600 K": 2500000000000000.0, "900 K": 1.4e+17}, "fermi_level_below_the_valence_band_top_eV": {"300 K": [-0.11, -0.05, 0.01, 0.13], "600 K": [-0.29, -0.18, -0.05, 0.1], "900 K": [-0.5, -0.32, -0.14, 0.07]}, "conductivity_mass_in_electron_masses": {"300 K": [0.94, 0.94, 0.97, 1.2], "600 K": [1.1, 1.1, 1.1, 1.3], "900 K": [1.3, 1.3, 1.3, 1.5]}, "seebeck_mass_in_electron_masses": {"300 K": [2.5, 2.5, 2.5, 2.7], "600 K": [2.6, 2.6, 2.6, 2.6], "900 K": [2.6, 2.6, 2.6, 2.6]}, "highest_power_factor_over_relaxation_time_1e10_W_per_m_K2_s": {"300 K": 17, "600 K": 40, "900 K": 58}, "doping_at_that_power_factor_per_cm3": {"300 K": 3e+20, "600 K": 7e+20, "900 K": 1e+21}, "seebeck_coefficient_at_that_power_factor_microvolt_per_K": {"300 K": 143, "600 K": 156, "900 K": 175}, "gap_of_these_bands_eV": 1.02}, "structure": {"cell": {"a": 7.997, "b": 7.938, "c": 6.551, "beta": 125.76}, "sites": [["Cu", "4b", 0, 0.2243, 0], ["Cd", "2a", 0.4897, 0, 0.4568], ["Si", "2a", 0.9613, 0, 0.4619], ["Te", "2a", 0.3454, 0, 0.7517], ["S", "2a", 0.8821, 0, 0.7249], ["S", "4b", 0.3495, 0.2834, 0.2149]], "relaxed_in": "r²SCAN", "starting_structure": "a calculated one from the Open Quantum Materials Database"}, "ground_state": {"method": "r²SCAN", "program": "dft", "energy_above_hull_meV_per_atom": 58, "magnetic_order": "none"}, "notes_on_the_results": {"notes": ["The undoped crystal's own electrons and holes change the coefficient by 10 μV/K or more up to 10¹⁸ per cm³ at 900 K, and the second set's often at heavier doping and lower temperature too. Those values hang on the gap, and on giving electrons and holes the same relaxation time. r²SCAN usually makes a gap too narrow. HSE06 gives these bands a gap of 1.70 eV.", "The bands have a gap of 1.02 eV, against a gap of 1.02 eV without spin–orbit coupling.", "Within 0.3 eV of their top, the valence bands have maxima at a point near k = (0.69, 0, −0.15) (2 valleys), at Γ (one valley, 0.04 eV lower), at Γ (one valley, 0.13 eV lower) and at Γ (one valley, 0.26 eV lower). Here k is in the reciprocal axes of the conventional cell. Valleys with a barrier of under 15 meV between them count as one.", "The undoped values hang on the gap, and the coefficient above all on the assumption that electrons and holes have the same relaxation time. At 600 K they hold only for a perfect crystal, since a real one's defects can outnumber so few carriers. At 600 K the coefficient can be tens of μV/K off, since the sums count no state over 18 kT from the Fermi level. At 300 K the gap is too wide for the sums to give them.", "The highest power factor is sought among the dopings of 10¹⁷ to 10²¹ per cm³ that give the coefficient the carriers' own sign, and leave the Fermi level within 0.5 eV of the gap. At 900 K it is still rising at one of those limits."]}, "run_times": {"this_property": ["r²SCAN+SOC single point with band energies, 4 runs (8 atoms, 60 k-points): from 13 s (bands at 5 k-points) to 53 s (bands at 263 k-points) on 16 vCPUs (AMD EPYC), summing to 2.2 min.", "BoltzTraP2, band interpolation and Boltzmann transport (8 atoms, 14 bands, 573 irreducible k-points): 31 s on 4 vCPUs (AMD EPYC).", "BoltzTraP2, band interpolation and search for valleys (8 atoms, 14 bands, 573 irreducible k-points): 26 s on 4 vCPUs (AMD EPYC).", "Together these used 39 vCPU-minutes."]}}